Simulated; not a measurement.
{"formula": "CuZrNS", "space_group": "R-3m", "property": "relaxed structure and formation energy", "method": {"name": "r²SCAN", "program": "dft", "known_error": "On compounds other than oxides and halides in our tests, it missed measured formation enthalpies by 0.06 eV per atom and volumes by 1.6% on average. Its competing phases and elements may have used one too. Put on one zero, their energies agreed within 0.13 meV per atom in nine of ten, but about one magnetic run in fifty ended in another state."}, "notes": ["A learned potential took the relaxation's first steps, and DFT finished it. No distortion of lower symmetry was looked for, except any that an order of spins or orbitals brings, so the crystal may be unstable against one.", "The hull is built from a list of measured and predicted phases of these elements, in the same method. Most of those were relaxed by a learned potential and then loosely by DFT, which in a few left the potential's cell as it was.", "In our tests the cohesive energies of 22 transition metals missed by 0.4 eV per atom on average, and a compound carries its elements' errors in proportion.", "Our list of phases has no other structure of this formula, so none was compared.", "r²SCAN puts Cu's and Ag's filled d levels too high, so such a compound's gap is typically 0.6 to 1.1 eV too narrow, and can close."], "values": {"formation_energy_eV_per_atom": -1.28, "energy_above_hull_meV_per_atom": 43, "cohesive_energy_eV_per_atom": 5.61, "band_gap_eV": 0.77, "gap_is_direct": false, "least_direct_gap_eV": 1.39, "density_g_per_cm3": 5.85, "volume_Å3_per_atom": 14.24, "magnetic_order": "none", "dimensions_of_bonding": 3, "is_polar": false, "nearest_neighbours_Å": {"Zr–N": 2.15, "Cu–S": 2.33}, "neighbours": {"Cu": "4 S (3 at 2.33 and 1 at 2.41 Å) and 3 Cu at 2.56 Å [CuS₄ tetrahedron, angles 104 to 115°]", "Zr": "4 N (1 at 2.15 and 3 at 2.16 Å), 3 S at 2.85 Å, 9 Zr (3 at 3.34 and 6 at 3.67 Å) and 3 Cu at 3.57 Å", "N": "4 Zr (1 at 2.15 and 3 at 2.16 Å)", "S": "4 Cu (3 at 2.33 and 1 at 2.41 Å) and 3 Zr at 2.85 Å"}, "lowest_mixture_of_other_formulas": [{"formula": "Zr2N2S", "space_group": "P6_3/mmc", "share_of_atoms": 0.625, "formation_energy_eV_per_atom": -1.983, "structure_is_from": "the Materials Project"}, {"formula": "Cu3S2", "space_group": "P-42_1m", "share_of_atoms": 0.312, "formation_energy_eV_per_atom": -0.267, "structure_is_by_analogy": true}, {"formula": "Cu", "share_of_atoms": 0.062}], "energy_above_that_mixture_meV_per_atom": 43}, "structure": {"cell": {"a": 3.666, "c": 29.365}, "sites": [["Cu", "6c", 0, 0, 0.1913], ["Zr", "6c", 0, 0, 0.3773], ["N", "6c", 0, 0, 0.304], ["S", "6c", 0, 0, 0.1091]], "relaxed_in": "r²SCAN", "before_relaxation": {"source": "a calculated one from the Alexandria database", "space_group": "R-3m", "cell": {"a": 3.693, "c": 29.511}, "sites": [["Cu", "6c", 0, 0, 0.1918], ["Zr", "6c", 0, 0, 0.3774], ["N", "6c", 0, 0, 0.3038], ["S", "6c", 0, 0, 0.1091]]}}, "notes_on_the_results": {"notes": ["Through its 4 S, Cu shares edges with 3 Cu and 3 Zr, and corners with 6 Cu (Cu–S–Cu 104°) and 6 Zr. Through its 4 N and 3 S, Zr shares edges with 3 Cu and 9 Zr, and corners with 6 Cu.", "The formation energy is relative to fcc Cu, ω-Zr (lower in r²SCAN than its usual form), N₂ molecules and orthorhombic S₈.", "No moments survive from a start with parallel spins.", "The band gap is indirect, from the zone-boundary point k = (0, 0, 1.5) to a point near k = (0.32, 0.33, 0.07). The least direct gap lies at a point near k = (0.33, 0.33, 0.06). Here k is in the reciprocal axes of the conventional cell."]}, "run_times": {"relaxation_and_ground_state": ["The learned potential PET-MAD, first guess at the structure, which DFT may not use (8 atoms): 13 s on 4 vCPUs (Intel Xeon).", "r²SCAN single point, 3 runs (8 atoms): from 8 s (100 k-points, spin-polarised) to 13 s (400 k-points) on 4 vCPUs (AMD EPYC), summing to 30 s.", "r²SCAN relaxation (8 atoms, 169 k-points, 5 steps): 11 s on 4 vCPUs (AMD EPYC).", "r²SCAN single point with band energies, 3 runs (8 atoms, 242 k-points): from 9 s (bands at 33 k-points) to 13 s (bands at 38 k-points) on 4 vCPUs (AMD EPYC), summing to 35 s.", "Together these used 5.9 vCPU-minutes."]}}